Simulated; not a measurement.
{"formula": "CsZnCl3", "space_group": "C2/m", "property": "spin–orbit splittings at the band edges", "method": {"name": "r²SCAN with spin–orbit coupling", "program": "dft", "known_error": "In our tests on 11 semiconductors with no atom heavier than tellurium, r²SCAN's split-off energies were typically 5% under the measured ones (in Carrier and Wei, arXiv:cond-mat/0403409), while its gaps are usually too narrow, and its spin splittings have had only one test against measurement (Sakano et al., arXiv:1205.3005)."}, "notes": ["The bands, and so the gap, were made self-consistent with spin–orbit coupling, with no atom moved.", "The crystal has an inversion, which with time reversal keeps every level twofold, so no band's spins are split.", "The remaining notes are on the crystal's structure and ground state.", "The gap of a halide in r²SCAN+rVV10 is typically 25 to 35% too narrow, by our tests."], "caution": "Some of these results are doubtful; see the notes after them.", "values": {"r²SCAN_gap_without_the_coupling_eV": 5.23, "r²SCAN_gap_with_the_coupling_eV": 5.22, "valence_top_at": "Γ", "conduction_bottom_at": "Γ", "valence_spin_splitting_meV": 0, "valence_spin_splitting_coefficient_α_eV_Å": 0, "conduction_spin_splitting_meV": 0, "conduction_spin_splitting_coefficient_α_eV_Å": 0}, "structure": {"cell": {"a": 11.266, "b": 9.698, "c": 5.467, "beta": 90.75}, "sites": [["Cs", "4i", 0.1802, 0, 0.271], ["Zn", "4g", 0, 0.3365, 0], ["Cl", "4i", 0.3927, 0, 0.777], ["Cl", "8j", 0.1167, 0.2121, 0.7634]], "relaxed_in": "r²SCAN+rVV10", "starting_structure": "a calculated one from the Open Quantum Materials Database"}, "ground_state": {"method": "r²SCAN+rVV10", "program": "dft", "energy_above_hull_meV_per_atom": 12, "magnetic_order": "none"}, "notes_on_the_results": {"notes": ["Without the coupling, the valence edge at Γ has three levels within 176 meV. With it, the second pair of levels there lies 148 meV lower than the first, and the third 244 meV lower. The closest fit to one threefold level has a split-off energy of 123 meV. That doesn't count as a value, since without the coupling another level lies only 130 meV beyond them, and may be among those pairs.", "Without the coupling, the conduction edge isn't a threefold level that lies clear of the other bands, so it gets no split-off energy.", "The remaining notes are on the crystal's structure and ground state.", "The crystal lies 12 meV per atom above another structure of this formula, one from our own calculations in space group Pnma."]}, "run_times": {"this_property": ["r²SCAN single point, 2 runs (10 atoms): 9 s (30 k-points) and 22 s (128 k-points) on 4 vCPUs (Intel Xeon).", "r²SCAN single point with band energies (10 atoms, 30 k-points, bands at 90 k-points): 10 s on 16 vCPUs (Intel Xeon).", "r²SCAN single point with band energies (10 atoms, 30 k-points, bands at 5 k-points): 10 s on 4 vCPUs (Intel Xeon).", "r²SCAN+SOC single point with band energies (10 atoms, 30 k-points, with a search for the band edges over many further k-points): 11 s on 16 vCPUs (Intel Xeon).", "Together these used 8.3 vCPU-minutes."]}}